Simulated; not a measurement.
{"material": "Ir(001) on HfO₂(001) (tetragonal zirconia structure)", "family": "metal films on oxides and halides", "design": {"metal": "Ir(001)", "substrate": "t-HfO2(001)"}, "interface": "Ir(001) on HfO₂(001) (tetragonal zirconia structure)", "metal_structure": "fcc", "model": "A clean film on a clean face, at 0 K. It is strained to a common cell with at least six of its atoms to a layer, and never to a smaller one or a multiple of that, even where the two lattices match, so it usually meets the face at many different sites. The work of adhesion is the work to part them, or twice the metal's surface energy if that is less. The contact angle follows from it by the Young–Dupré equation.", "method": "r²SCAN+rVV10 with PAW at 450 eV, in the DFT code. The learned potential PET-MAD searched for the face's reconstruction and the film's placing, and DFT relaxed the lowest that it found, with the ceramic's lower half held and the film's outer layers rigid. There is no dipole correction. Each material's crystal and surface energy, and an insulator's band edges, were calculated once beforehand, and aren't among this design's timed runs.", "check_against_measurements": {"summary": "The work of adhesion was compared with published wetting, mostly read at second hand (Harding 1970, Ogino 1973, Li 1992, Gladkikh 2015, and others). Nearly all is of liquid drops, whose works were divided by 0.78, the median ratio of the liquids' measured tensions to the calculated surface energies. On 46 pairs, changes were 0.73 J/m² off, against 0.84 for predicting none, but changes of substrate alone were no better than predicting none, and Fe, Co and Ni on silica came out about 1 J/m² too low. So the least change is supported only for a change of metal. A single contact angle, fitted to all pairs, does better, at 0.60. Pairs that reacted in the laboratory were left out, though some are allowed here, such as Ti on MgO. The angle was not scored, and the height and the barrier are unchecked. Three pairs that were found later, on Y₂O₃ and BaTiO₃, were missed by 0.4 to 0.6 J/m², and leave those figures nearly as they are. Only 16 of the listed crystals were compared, so the rest are unchecked, as are films of Sb, Bi and compounds.", "properties": {"work of adhesion": {"bar": "missed, with an error in a change of 0.73 J/m² where at most 0.45 was allowed, and 73% of signs right where 80% were needed", "least_change_taken_as_resolved": "0.8 J/m²"}}, "failed": {"a work of adhesion's change between two substrates": "an error in a change of 0.68 J/m², against a bar of 0.45 and 0.60 for predicting no change"}}, "work_of_adhesion_J_per_m2": 1.82, "work_to_part_J_per_m2": 1.82, "work_to_part_before_sides_relax_J_per_m2": 2.44, "work_to_part_by_PET_MAD_J_per_m2": 0.87, "given_back_as_sides_relax_J_per_m2": {"film": 0.11, "ceramic": 0.51}, "contact_angle_degrees": 119, "metal_surface_energy_J_per_m2": 3.55, "ceramic_surface_energy_mean_of_both_faces_J_per_m2": 1.74, "first_layer_above_highest_ceramic_atom_angstrom": 1.67, "first_layer_to_nearest_ceramic_atom": {"Ir–O": {"least_angstrom": 2.02, "mean_angstrom": 2.36, "film_atoms": 9, "film_atoms_near_the_least": 6, "near_means_within_angstrom": 0.35}, "Ir–Hf": {"least_angstrom": 2.81, "mean_angstrom": 3.06, "film_atoms": 9, "film_atoms_near_the_least": 7, "near_means_within_angstrom": 0.35}}, "in_the_top_angstrom_of_a_cell_of_the_bare_face": "1 O and 1 Hf", "area_angstrom2": 63.7, "film_principal_strains": [-0.019, -0.019], "angle_as_laid_between_film_shortest_in_plane_bond_and_face_shortest_repeat_degrees": 26.6, "k_mesh": [3, 3, 1], "electron_barrier_with_HSE06_edges_eV": 2.55, "ceramic_HSE06_gap_on_its_mesh_eV": 6.36, "barrier_range_over_the_middle_atoms_eV": 0.27, "barrier_definition": "The bulk's HSE06 conduction edge, lined up on the electrostatic potential at the slab's middle atoms, less the slab's r²SCAN+rVV10 Fermi level. The range is the span of those atoms' line-ups. That span is between single sites of a thin, relaxed slab, and isn't the mean's error. In 173 test designs the innermost atoms alone moved the mean by at most about 0.25 eV.", "bulk_HSE06_and_r2SCAN_edges_seconds_on_16_CPUs": 11, "structure_relaxed_by_PET_MAD": {"cell_angstrom": [[3.569, 7.137, 0.0], [-7.137, 3.569, 0.0], [0.0, 0.0, 28.387]], "elements": ["O", "O", "O", "O", "O", "Hf", "Hf", "Hf", "Hf", "Hf", "O", "O", "O", "O", "O", "O", "O", "O", "O", "O", "Hf", "Hf", "Hf", "Hf", "Hf", "O", "O", "O", "O", "O", "O", "O", "O", "O", "O", "Hf", "Hf", "Hf", "Hf", "Hf", "O", "O", "O", "O", "O", "O", "O", "O", "O", "O", "Hf", "Hf", "Hf", "Hf", "Hf", "O", "O", "O", "O", "O", "Ir", "Ir", "Ir", "Ir", "Ir", "Ir", "Ir", "Ir", "Ir", "Ir", "Ir", "Ir", "Ir", "Ir", "Ir", "Ir", "Ir", "Ir", "Ir", "Ir", "Ir", "Ir", "Ir", "Ir", "Ir", "Ir", "Ir", "Ir", "Ir", "Ir", "Ir", "Ir", "Ir", "Ir", "Ir", "Ir"], "positions_angstrom": [[-1.844, 3.571, 5.5], [-1.844, 7.14, 5.5], [-5.413, 3.571, 5.5], [1.724, 3.571, 5.5], [1.724, 7.14, 5.5], [-3.631, 3.571, 6.44], [-3.631, 7.139, 6.44], [3.506, 7.139, 6.44], [-0.062, 3.571, 6.44], [-0.062, 7.139, 6.44], [-3.628, 5.355, 7.374], [-3.628, 8.924, 7.374], [-0.059, 1.786, 7.374], [-0.059, 5.355, 7.374], [-0.059, 8.924, 7.374], [-1.828, 3.57, 8.092], [-1.828, 7.139, 8.092], [-5.396, 3.57, 8.092], [1.741, 3.57, 8.092], [1.741, 7.139, 8.092], [-1.78, 5.355, 9.068], [-1.78, 8.923, 9.068], [-5.349, 5.355, 9.068], [1.788, 5.355, 9.068], [-1.78, 1.786, 9.068], [-3.569, 5.353, 10.091], [-3.569, 8.922, 10.091], [-0.0, 1.784, 10.091], [-0.0, 5.353, 10.091], [-3.569, 1.784, 10.091], [-1.778, 3.572, 10.738], [-1.788, 7.136, 10.732], [-5.346, 3.58, 10.734], [1.786, 3.568, 10.667], [1.78, 7.125, 10.732], [-3.548, 3.589, 11.715], [-3.591, 7.144, 11.664], [-7.136, 3.574, 11.662], [0.028, 3.567, 11.666], [-0.018, 7.127, 11.713], [-3.533, 5.388, 12.712], [-3.498, 8.926, 12.684], [-0.105, 1.783, 12.678], [-0.044, 5.325, 12.71], [0.003, 8.927, 12.722], [-1.935, 3.58, 13.449], [-1.637, 7.143, 13.427], [-5.279, 3.614, 13.4], [1.778, 3.567, 13.256], [1.703, 7.1, 13.402], [-1.765, 5.364, 14.382], [-1.748, 8.94, 14.295], [-5.286, 5.396, 14.313], [1.766, 5.318, 14.3], [-1.788, 1.774, 14.296], [-3.583, 6.053, 15.142], [-3.542, 9.004, 15.156], [0.005, 1.765, 15.151], [0.051, 4.7, 15.145], [0.01, 8.951, 15.406], [-4.154, 12.486, 17.091], [-1.753, 11.306, 17.154], [-6.504, 13.82, 17.001], [-5.37, 10.165, 17.153], [-2.974, 8.981, 17.1], [-7.764, 11.208, 16.986], [-2.954, 14.957, 17.065], [-0.599, 13.647, 17.055], [-5.344, 16.086, 17.235], [-4.751, 14.262, 19.006], [-2.358, 13.15, 18.996], [0.004, 11.895, 19.043], [-5.928, 11.951, 19.011], [-3.562, 10.737, 19.031], [-1.197, 9.523, 19.011], [-7.124, 9.577, 19.043], [-4.764, 8.32, 18.995], [-2.369, 7.209, 19.008], [-4.156, 12.522, 20.97], [-1.777, 11.332, 20.97], [-6.535, 13.711, 20.97], [-5.345, 10.143, 20.97], [-2.966, 8.953, 20.97], [-7.724, 11.332, 20.97], [-2.966, 14.901, 20.97], [-0.587, 13.711, 20.97], [-5.345, 16.09, 20.97], [-4.75, 14.306, 22.888], [-2.372, 13.116, 22.888], [0.008, 11.927, 22.888], [-5.94, 11.927, 22.888], [-3.561, 10.737, 22.888], [-1.182, 9.548, 22.888], [-7.13, 9.548, 22.888], [-4.75, 8.358, 22.888], [-2.372, 7.169, 22.888]]}, "structure_relaxed_by_DFT": {"cell_angstrom": [[3.569, 7.137, 0.0], [-7.137, 3.569, 0.0], [0.0, 0.0, 28.387]], "elements": ["O", "O", "O", "O", "O", "Hf", "Hf", "Hf", "Hf", "Hf", "O", "O", "O", "O", "O", "O", "O", "O", "O", "O", "Hf", "Hf", "Hf", "Hf", "Hf", "O", "O", "O", "O", "O", "O", "O", "O", "O", "O", "Hf", "Hf", "Hf", "Hf", "Hf", "O", "O", "O", "O", "O", "O", "O", "O", "O", "O", "Hf", "Hf", "Hf", "Hf", "Hf", "O", "O", "O", "O", "O", "Ir", "Ir", "Ir", "Ir", "Ir", "Ir", "Ir", "Ir", "Ir", "Ir", "Ir", "Ir", "Ir", "Ir", "Ir", "Ir", "Ir", "Ir", "Ir", "Ir", "Ir", "Ir", "Ir", "Ir", "Ir", "Ir", "Ir", "Ir", "Ir", "Ir", "Ir", "Ir", "Ir", "Ir", "Ir", "Ir"], "positions_angstrom": [[-1.844, 3.571, 5.5], [-1.844, 7.14, 5.5], [-5.413, 3.571, 5.5], [1.724, 3.571, 5.5], [1.724, 7.14, 5.5], [-3.631, 3.571, 6.44], [-3.631, 7.139, 6.44], [3.506, 7.139, 6.44], [-0.062, 3.571, 6.44], [-0.062, 7.139, 6.44], [-3.628, 5.355, 7.374], [-3.628, 8.924, 7.374], [-0.059, 1.786, 7.374], [-0.059, 5.355, 7.374], [-0.059, 8.924, 7.374], [-1.828, 3.57, 8.092], [-1.828, 7.139, 8.092], [-5.396, 3.57, 8.092], [1.741, 3.57, 8.092], [1.741, 7.139, 8.092], [-1.78, 5.355, 9.068], [-1.78, 8.923, 9.068], [-5.349, 5.355, 9.068], [1.788, 5.355, 9.068], [-1.78, 1.786, 9.068], [-3.569, 5.353, 10.091], [-3.569, 8.922, 10.091], [0.0, 1.784, 10.091], [0.0, 5.353, 10.091], [-3.569, 1.784, 10.091], [-1.774, 3.572, 10.711], [-1.789, 7.136, 10.71], [-5.345, 3.582, 10.708], [1.787, 3.57, 10.658], [1.782, 7.126, 10.706], [-3.543, 3.59, 11.716], [-3.591, 7.153, 11.682], [-7.135, 3.576, 11.666], [0.028, 3.567, 11.684], [-0.02, 7.132, 11.714], [-3.519, 5.39, 12.689], [-3.471, 8.935, 12.65], [-0.092, 1.782, 12.65], [-0.04, 5.332, 12.688], [0.007, 8.929, 12.696], [-1.933, 3.573, 13.393], [-1.622, 7.151, 13.389], [-5.278, 3.624, 13.364], [1.787, 3.576, 13.237], [1.721, 7.098, 13.36], [-1.777, 5.364, 14.335], [-1.755, 8.952, 14.264], [-5.279, 5.393, 14.309], [1.728, 5.33, 14.303], [-1.797, 1.77, 14.263], [-3.566, 6.082, 15.08], [-3.551, 8.893, 15.088], [-0.003, 1.856, 15.087], [0.013, 4.661, 15.083], [0.008, 8.945, 15.359], [-4.164, 12.487, 17.018], [-1.759, 11.309, 17.073], [-6.505, 13.797, 16.959], [-5.369, 10.149, 17.073], [-2.963, 8.971, 17.021], [-7.761, 11.229, 16.953], [-2.949, 14.937, 17.0], [-0.609, 13.657, 16.996], [-5.347, 16.082, 17.144], [-4.758, 14.265, 18.921], [-2.357, 13.128, 18.904], [-0.004, 11.89, 18.932], [-5.929, 11.929, 18.918], [-3.564, 10.73, 18.92], [-1.198, 9.531, 18.918], [-7.122, 9.569, 18.934], [-4.768, 8.331, 18.904], [-2.367, 7.194, 18.921], [-4.158, 12.514, 20.886], [-1.779, 11.324, 20.886], [-6.537, 13.704, 20.886], [-5.348, 10.135, 20.886], [-2.968, 8.945, 20.886], [-7.727, 11.324, 20.886], [-2.968, 14.893, 20.886], [-0.589, 13.704, 20.886], [-5.348, 16.083, 20.886], [-4.753, 14.298, 22.804], [-2.374, 13.109, 22.804], [0.005, 11.919, 22.804], [-5.942, 11.919, 22.804], [-3.563, 10.73, 22.804], [-1.184, 9.54, 22.804], [-7.132, 9.54, 22.804], [-4.753, 8.351, 22.804], [-2.374, 7.161, 22.804]]}, "run_times": ["search of a film's placings with PET-MAD (96 atoms): 72 s on 16 vCPUs (AMD EPYC).", "r²SCAN+rVV10 relaxation of a slab, 5 runs (36 to 96 atoms): 26 to 1,295 s each on 16 vCPUs (AMD EPYC, Intel Xeon).", "r²SCAN+rVV10 levels of a slab (96 atoms): 121 s on 16 vCPUs (AMD EPYC)."]}